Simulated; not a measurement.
{"formula": "RbF", "space_group": "Fm-3m", "property": "spin–orbit splittings at the band edges", "method": {"name": "r²SCAN with spin–orbit coupling", "program": "dft", "known_error": "In our tests on 11 semiconductors with no atom heavier than tellurium, r²SCAN's split-off energies were typically 5% under the measured ones (in Carrier and Wei, arXiv:cond-mat/0403409), while its gaps are usually too narrow, and its spin splittings have had only one test against measurement (Sakano et al., arXiv:1205.3005)."}, "notes": ["The bands, and so the gap, were made self-consistent with spin–orbit coupling, with no atom moved.", "The crystal has an inversion, which with time reversal keeps every level twofold, so no band's spins are split.", "The remaining notes are on the crystal's structure and ground state.", "The gap of a halide in r²SCAN is typically 25 to 35% too narrow, by our tests."], "values": {"r²SCAN_gap_without_the_coupling_eV": 6.37, "r²SCAN_gap_with_the_coupling_eV": 6.37, "valence_top_at": "X", "conduction_bottom_at": "Γ", "valence_spin_splitting_meV": 0, "valence_spin_splitting_coefficient_α_eV_Å": 0, "conduction_spin_splitting_meV": 0, "conduction_spin_splitting_coefficient_α_eV_Å": 0}, "measured": ["The measured band gap is 10.3 eV, at an unstated temperature, taken here to be of the form with space group Fm-3m (quoted by Aguado et al., arXiv:cond-mat/9809176, 1998).", "A measured gap includes the effects of vibrations and of spin–orbit coupling, which usually narrow it, and an optical one is lower again by the exciton's binding. Where the gap is indirect, a value that isn't said to be direct or indirect may be the lowest direct gap.", "Measured: band gap 10.3 eV (NaCl structure).", "Measured: band gap 10.35 eV (NaCl structure).", "Measured: band gap 10.3 eV."], "structure": {"cell": {"a": 5.635}, "sites": [["Rb", "4a", 0, 0, 0], ["F", "4b", 0.5, 0.5, 0.5]], "relaxed_in": "r²SCAN", "starting_structure": "a measured one from the Crystallography Open Database"}, "ground_state": {"method": "r²SCAN", "program": "dft", "energy_above_hull_meV_per_atom": 0, "magnetic_order": "none"}, "notes_on_the_results": {"notes": ["Without the coupling, the valence edge at X has three levels within 46 meV. With it, the second pair of levels there lies 10 meV lower than the first, and the third 86 meV lower. The closest fit to one threefold level has a split-off energy of 74 meV. That doesn't count as a value, since the fit misses one of the levels by 13 meV.", "Without the coupling, the conduction edge isn't a threefold level that lies clear of the other bands, so it gets no split-off energy."]}, "run_times": {"this_property": ["r²SCAN+SOC single point with band energies (2 atoms, 6×6×6 k-mesh, with a search for the band edges over many further k-points): 5 s on 4 vCPUs (AMD EPYC)."]}}